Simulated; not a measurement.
{"formula": "SrAl2O4", "space_group": "C2", "property": "electronic permittivity and Born charges", "method": {"name": "HSE06 perturbation theory, with the ions held, on the structure from r²SCAN", "program": "dft", "known_error": "In our tests of HSE06 on 19 crystals without moments, the electronic permittivity was typically 2% from the measured one, and at worst 35% too low."}, "notes": ["The indices and the reflectance, at normal incidence, hold well below the gap and above the vibrations, and the polarisability is by Clausius and Mossotti's relation. A single permittivity is a mean over directions, and the single index and the reflectance follow from the mean electronic permittivity. The principal indices are listed lowest first, and the birefringence is their spread.", "Tensors have x along a and y in the plane of a and b, and a Born tensor is that of the atom at its site's listed position, with a row for each direction of the field. An element's sites are numbered in the structure's order.", "The structure's stability wasn't tested in HSE06.", "The remaining notes are on the crystal's structure and ground state.", "The gap in r²SCAN is typically 20 to 30% too narrow, by our tests."], "caution": "The crystal's structure or ground state is in some doubt; see the notes after the results.", "structure": {"cell": {"a": 8.974, "b": 5.069, "c": 8.502, "beta": 93.64}, "sites": [["Sr", "4c", 0.0126, 0, 0.2413], ["Al", "4c", 0.1659, 0.4799, 0.5529], ["Al", "4c", 0.1671, 0.5339, 0.9437], ["O", "2a", 0, 0.6722, 0], ["O", "2b", 0, 0.3044, 0.5], ["O", "4c", 0.1667, 0.6128, 0.7434], ["O", "4c", 0.1735, 0.1909, 0.9699], ["O", "4c", 0.1867, 0.7507, 0.4295]], "relaxed_in": "r²SCAN", "starting_structure": "a calculated one from the Materials Project"}, "values": {"electronic_permittivity": 2.68, "refractive_index": 1.64, "principal_refractive_indices": [1.626, 1.635, 1.648], "birefringence": 0.022, "reflectance_below_the_gap": 0.058, "electronic_polarisability_Å3_per_formula_unit": 8.26, "electronic_permittivity_tensor": [[2.69, 0, 0.03], [0, 2.67, 0], [0.03, 0, 2.67]], "born_charges_e": [{"site": "Sr", "mean": 2.48, "tensor": [[2.46, 0, 0.16], [0.02, 2.37, 0.01], [0.16, 0, 2.61]]}, {"site": "Al1", "mean": 2.49, "tensor": [[2.49, 0, 0.03], [-0.02, 2.55, -0.06], [0.06, 0.05, 2.44]]}, {"site": "Al2", "mean": 2.48, "tensor": [[2.51, -0.08, 0.03], [0.01, 2.58, 0], [0.02, -0.06, 2.36]]}, {"site": "O1", "mean": -1.87, "tensor": [[-2.23, 0, 0.3], [0, -1.7, 0], [0.36, 0, -1.68]]}, {"site": "O2", "mean": -1.86, "tensor": [[-2.17, 0, -0.26], [0, -1.73, 0], [-0.25, 0, -1.68]]}, {"site": "O3", "mean": -1.88, "tensor": [[-1.6, 0.22, 0.09], [0.21, -1.62, -0.09], [0.07, -0.08, -2.42]]}, {"site": "O4", "mean": -1.85, "tensor": [[-1.81, 0.12, -0.27], [0.1, -2.12, 0.18], [-0.28, 0.21, -1.63]]}, {"site": "O5", "mean": -1.86, "tensor": [[-1.85, -0.26, -0.07], [-0.26, -2.03, 0.38], [-0.07, 0.43, -1.69]]}]}, "measured": ["Measured on Sr(AlO2)2 (P21): refractive index 1.663 (at 589 nm, greatest principal value).", "Measured on Sr(AlO2)2 (P21): refractive index 1.649 (at 589 nm, least principal value)."], "ground_state": {"method": "r²SCAN", "program": "dft", "energy_above_hull_meV_per_atom": 15, "magnetic_order": "none"}, "notes_on_the_results": {"notes": ["The remaining notes are on the crystal's structure and ground state.", "The crystal lies 15 meV per atom above another structure of this formula, a measured one (COD 2002284) in space group P2_1."]}, "run_times": {"this_property": ["HSE06 single point (14 atoms, 18 k-points): 13 s on 16 vCPUs (AMD EPYC).", "HSE06 DFPT permittivity and Born charges with their ground state (14 atoms, 18 k-points, 32-point k-mesh for the field's response in a reduced basis, 192-point k-mesh for the sum of the electric susceptibility, 18-point k-mesh for the exact exchange in that response): 14 min on 32 vCPUs (AMD EPYC).", "Together these used 7.6 vCPU-hours."]}}